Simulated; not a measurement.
{"formula": "C22H18Cu4I4N4S2", "space_group": "P-1", "property": "electric field gradients and quadrupole couplings", "method": {"name": "r²SCAN+rVV10", "program": "dft", "known_error": "In our tests on 74 crystals, 83 quadrupole couplings of various elements lay typically 10% from the measured ones, and within 25% four times in five, though small ones can be far off."}, "notes": ["The gradients are for atoms at rest. Vzz is the tensor's principal value of largest size. A coupling is the size of eQVzz/h, for the isotope's tabulated quadrupole moment Q (Stone, IAEA, INDC(NDS)-0833, 2021). A site's number counts its element's sites in the structure's order.", "Spin–orbit coupling is left out, which can move the gradients at and beside I. In our tests it moved some heavy elements' by next to nothing, and Bi's in Bi₂Se₃ by over half.", "Our tests had no ²H, and no ¹⁴N in a molecule. Where water or a CH₃, NH₃ or NH₄ group turns, a measured coupling is an average, and can be far smaller.", "The remaining notes are on the crystal's structure and ground state.", "r²SCAN binds monovalent Cu in halides too weakly against divalent Cu and the metal, by 0.3 to 0.5 eV for each Cu atom in our tests against measurement. So it makes the real CuCl, CuBr and CuI unstable, and halides with less Cu too stable.", "r²SCAN+rVV10 puts Cu's and Ag's filled d levels too high, so such a compound's gap is typically 0.6 to 1.1 eV too narrow, and can close."], "caution": "Some of these results are doubtful; see the notes after them.", "structure": {"cell": {"a": 7.487, "b": 8.33, "c": 11.498, "alpha": 94.72, "beta": 103.22, "gamma": 92.93}, "sites": [["N", "2i", 0.1047, 0.3233, 0.1758], ["N", "2i", 0.3898, 0.482, 0.2207], ["H", "2i", 0.0572, 0.6482, 0.7023], ["H", "2i", 0.0519, 0.2078, 0.5886], ["H", "2i", 0.0973, 0.0484, 0.4056], ["H", "2i", 0.1577, 0.559, 0.4343], ["H", "2i", 0.3046, 0.394, 0.7114], ["H", "2i", 0.3523, 0.7418, 0.5279], ["H", "2i", 0.398, 0.0734, 0.3516], ["H", "2i", 0.3906, 0.601, 0.9045], ["H", "2i", 0.4411, 0.6525, 0.0623], ["Cu", "2i", 0.0345, 0.8806, 0.9146], ["Cu", "2i", 0.3546, 0.0414, 0.0329], ["C", "2i", 0.071, 0.3935, 0.2773], ["C", "2i", 0.1818, 0.2201, 0.5622], ["C", "2i", 0.1914, 0.5085, 0.3531], ["C", "2i", 0.2079, 0.1294, 0.461], ["C", "2i", 0.2631, 0.3797, 0.1513], ["C", "2i", 0.323, 0.325, 0.6315], ["C", "2i", 0.3589, 0.5476, 0.3243], ["C", "2i", 0.3764, 0.1444, 0.4297], ["C", "2i", 0.4824, 0.7502, 0.5017], ["C", "2i", 0.4869, 0.5875, 0.9892], ["C", "2i", 0.493, 0.3415, 0.6003], ["S", "2i", 0.2962, 0.3049, 0.0103], ["I", "2i", 0.1623, 0.8682, 0.1458], ["I", "2i", 0.3167, 0.9276, 0.8078]], "relaxed_in": "r²SCAN+rVV10", "starting_structure": "a measured one from the Crystallography Open Database"}, "values": {"sites": {"N1": {"Vzz_1e21_V_per_m2": -5.71, "asymmetry": 0.22, "isotope": "14N", "quadrupole_coupling_size_MHz": 2.82, "highest_NQR_line_MHz": 2.27}, "N2": {"Vzz_1e21_V_per_m2": -9.28, "asymmetry": 0.04, "isotope": "14N", "quadrupole_coupling_size_MHz": 4.58, "highest_NQR_line_MHz": 3.49}, "H1": {"Vzz_1e21_V_per_m2": 2.75, "asymmetry": 0.06, "isotope": "2H", "quadrupole_coupling_size_MHz": 0.19, "highest_NQR_line_MHz": 0.145}, "H2": {"Vzz_1e21_V_per_m2": 2.88, "asymmetry": 0.06, "isotope": "2H", "quadrupole_coupling_size_MHz": 0.199, "highest_NQR_line_MHz": 0.152}, "H3": {"Vzz_1e21_V_per_m2": 2.85, "asymmetry": 0.05, "isotope": "2H", "quadrupole_coupling_size_MHz": 0.197, "highest_NQR_line_MHz": 0.15}, "H4": {"Vzz_1e21_V_per_m2": 2.95, "asymmetry": 0.08, "isotope": "2H", "quadrupole_coupling_size_MHz": 0.204, "highest_NQR_line_MHz": 0.157}, "H5": {"Vzz_1e21_V_per_m2": 2.89, "asymmetry": 0.04, "isotope": "2H", "quadrupole_coupling_size_MHz": 0.2, "highest_NQR_line_MHz": 0.152}, "H6": {"Vzz_1e21_V_per_m2": 2.9, "asymmetry": 0.07, "isotope": "2H", "quadrupole_coupling_size_MHz": 0.2, "highest_NQR_line_MHz": 0.154}, "H7": {"Vzz_1e21_V_per_m2": 2.83, "asymmetry": 0.06, "isotope": "2H", "quadrupole_coupling_size_MHz": 0.196, "highest_NQR_line_MHz": 0.149}, "H8": {"Vzz_1e21_V_per_m2": 2.73, "asymmetry": 0.06, "isotope": "2H", "quadrupole_coupling_size_MHz": 0.189, "highest_NQR_line_MHz": 0.144}, "H9": {"Vzz_1e21_V_per_m2": 2.67, "asymmetry": 0.06, "isotope": "2H", "quadrupole_coupling_size_MHz": 0.184, "highest_NQR_line_MHz": 0.141}, "Cu1": {"Vzz_1e21_V_per_m2": -3.92, "asymmetry": 0.09, "Vzz_axis": "towards a neighbouring N", "isotope": "63Cu", "quadrupole_coupling_size_MHz": 20.8, "highest_NQR_line_MHz": 10.4}, "Cu2": {"Vzz_1e21_V_per_m2": -2.19, "asymmetry": 0.6, "Vzz_axis": "at 16° to its shortest bond (to S)", "isotope": "63Cu", "quadrupole_coupling_size_MHz": 11.7, "highest_NQR_line_MHz": 6.17}, "C1": {"Vzz_1e21_V_per_m2": 3.51, "asymmetry": 0.75}, "C2": {"Vzz_1e21_V_per_m2": 2.98, "asymmetry": 0.18}, "C3": {"Vzz_1e21_V_per_m2": 2.17, "asymmetry": 0.09}, "C4": {"Vzz_1e21_V_per_m2": 3.25, "asymmetry": 0.11}, "C5": {"Vzz_1e21_V_per_m2": 1.76, "asymmetry": 0.59}, "C6": {"Vzz_1e21_V_per_m2": 3.16, "asymmetry": 0.14}, "C7": {"Vzz_1e21_V_per_m2": 3.46, "asymmetry": 0.53}, "C8": {"Vzz_1e21_V_per_m2": 3.26, "asymmetry": 0.04}, "C9": {"Vzz_1e21_V_per_m2": 2.98, "asymmetry": 0.22}, "C10": {"Vzz_1e21_V_per_m2": 3.02, "asymmetry": 0.44}, "C11": {"Vzz_1e21_V_per_m2": 2.41, "asymmetry": 0.55}, "S": {"Vzz_1e21_V_per_m2": -18.3, "asymmetry": 0.9, "isotope": "33S", "quadrupole_coupling_size_MHz": 30.7, "highest_NQR_line_MHz": 17.3}, "I1": {"Vzz_1e21_V_per_m2": 30.2, "asymmetry": 0.33, "isotope": "127I", "quadrupole_coupling_size_MHz": 503, "highest_NQR_line_MHz": 148}, "I2": {"Vzz_1e21_V_per_m2": -32.9, "asymmetry": 0.7, "isotope": "127I", "quadrupole_coupling_size_MHz": 547, "highest_NQR_line_MHz": 152}}}, "ground_state": {"method": "r²SCAN+rVV10", "program": "dft", "energy_above_hull_meV_per_atom": 238, "magnetic_order": "none"}, "notes_on_the_results": {"notes": ["By Löwdin's projections, Cu1's d orbitals hold 9.84 electrons, and dxy + dx²−y² − (dxz + dyz)/2 − dz² is +0.04, with z along the axis of Vzz; Cu2's d orbitals hold 9.86 electrons, and dxy + dx²−y² − (dxz + dyz)/2 − dz² is 0.00, with z along the axis of Vzz. These counts move charge from anions to cations, so they compare only between sites with like neighbours, and to about 0.03 electron. A positive imbalance makes Vzz more positive, but uneven p orbitals, which aren't counted, often outweigh it.", "Where the asymmetry is near 1, Vzz's sign and axis say little."]}, "run_times": {"this_property": ["r²SCAN+rVV10 single point with electric field gradients (54 atoms, 72 k-points): 44 s on 16 vCPUs (AMD EPYC).", "r²SCAN+rVV10 single point (54 atoms, 72 k-points): 48 s on 16 vCPUs (AMD EPYC).", "Together these used 25 vCPU-minutes."]}}